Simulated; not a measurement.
{"formula": "Ca8Mg2Al", "space_group": "Imm2", "property": "optical response and colour of a metal", "method": {"name": "r²SCAN", "program": "dft", "known_error": "In our tests on 21 metals, its reflectance near 633 nm missed the measured one by 4 percentage points in the median, but by 19 to 28 in copper, TiN and AuAl₂, and in an earlier test by 38 in VN."}, "notes": ["The spectrum is that of independent particles, without local fields or spin–orbit coupling. The free electrons' damping isn't calculated, but taken as 0.1 eV. The transitions between bands are smeared by 0.1 eV, and their lifetimes, which would smooth peaks and dips, are left out.", "A reflectance is a flat surface's at normal incidence, and the colour is that of its mirror reflection in daylight. They and ε are means over polarisations. The film is free-standing and has that mean ε, and the sunlight is AM1.5G. The sphere is far smaller than the wavelength, and a value for a range is a mean over photon energy.", "The lowest plasmon is taken as the first energy at which ε₁ rises through zero with an ε₂ under 2, or under 5 if that zero is sharp. The strongest peak of energy loss can lie far higher. Over 8 eV ε₁ often grazes zero, so the plasmon can be many eV wide, and another zero could have counted. Its energy hasn't been tested against measurement."], "structure": {"cell": {"a": 5.436, "b": 17.894, "c": 8.067}, "sites": [["Ca", "2a", 0, 0, 0], ["Ca", "2b", 0, 0.5, 0.164], ["Ca", "4d", 0, 0.1515, 0.6124], ["Ca", "4d", 0, 0.2111, 0.0913], ["Ca", "4d", 0, 0.3965, 0.7925], ["Mg", "4d", 0, 0.3438, 0.3845], ["Al", "2a", 0, 0, 0.3989]], "relaxed_in": "r²SCAN", "starting_structure": "a calculated one from the Alexandria database"}, "values": {"unscreened_plasma_energy_of_free_electrons_eV": 2.4, "least_unscreened_plasma_energy_over_polarisations_eV": 2.15, "polarisation_of_plasmon_and_onset": "along a", "lowest_plasmon_eV": 9.38, "interband_onset_eV": null, "reflectance_percent": {"450 nm": 63, "550 nm": 62, "633 nm": 66, "650 nm": 68}, "permittivity_at_633_nm": {"ε1": -8.1, "ε2": 7.8}, "interband_ε2": {"0.5 eV": 82, "0.75 eV": 46, "1 eV": 32, "1.25 eV": 20, "1.5 eV": 14, "2 eV": 7.7, "3 eV": 3.2, "5 eV": 2.7}, "plasmonic_quality_−ε1/ε2_at_633_nm": 1.0, "colour_CIELAB": {"L*": 84, "a*": 0, "b*": 1, "C*": 1}, "sunlight_absorbed_by_an_opaque_piece_percent": 32, "daylight_through_a_10_nm_film_percent": 47, "width_of_hyperbolic_range_eV": 0.0, "absorption_of_a_small_sphere_in_water_um2_per_um3": {"400 to 700 nm": 50, "700 to 1350 nm": 6.1}, "mean_interband_ε2_from_800_to_2500_nm": 35}, "ground_state": {"method": "r²SCAN", "program": "dft", "energy_above_hull_meV_per_atom": 50, "magnetic_order": "none"}, "notes_on_the_results": {"notes": ["The free electrons' plasma energy is 2.40 eV (2.7 along a, 2.1 along b and 2.3 along c). The plasmon is given for light polarised along a, where the crystal conducts best. That polarisation's ε₁ first rises through zero at 5.09 eV, but with an ε₂ of 2.6 that is too damped to count as a plasmon. With such a loss a zero counts only if its width is under a fifth of its energy, and this one's width is 4.47 eV. The lowest zero that is sharp, or has little loss, is the plasmon at 9.38 eV.", "Up to 8 eV, the mean ε₂ of the transitions between bands has a local peak of 3.4 at 5.5 eV. For light polarised along a, the ε₂ of the transitions between bands is already over 1 at 0.3 eV, the lowest energy that is looked at, so no onset is given. A clear window, in which it stays under 1 just above the plasmon, is looked for only where the plasmon lies under 5 eV.", "At 633 nm, depending on the polarisation, it reflects 63% along a, 65% along b and 70% along c, a contrast of 7 points.", "Between 0.5 and 5 eV, a small sphere of it in water absorbs with its most prominent peak at 3.16 eV, where its cross-section for each volume is 106 μm² per μm³ and ε is −2.7 + 2.4i. The sphere's plasmon needs ε₁ near −3.5 and a small ε₂.", "From 4.92 eV to 5.29 eV, ε₁ is negative for one polarisation and positive for another, and that is the widest of several such stretches. But to count as hyperbolic it has to be larger in size than ε₂ in both, and no such range is 0.05 eV wide. Within that stretch it comes nearest at 5.19 eV, where ε is 0.03 + 2.9i along a, 0.20 + 3.2i along b and −0.21 + 3.3i along c."]}, "run_times": {"this_property": ["r²SCAN single point with independent-particle optics (11 atoms, 160 k-points, 80-point k-mesh for the optics, 198 bands, k·p interpolation between the k-points): 2.0 min on 4 vCPUs (AMD EPYC)."]}}